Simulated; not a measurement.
{"material": "amorphous SiO₂/largely crystalline HfO₂ with an oxide layer of 75% Pa and 25% Nb", "family": "dipole layers between amorphous silica and largely crystalline hafnia", "design": {"dopant": "Nb", "codopant": "Pa", "share": 75}, "added_cations_1e14_per_cm2": {"Nb": 1.81, "Pa": 5.44}, "method": "Learned potentials made this structure. NEP89 quenched the two films, and PET-MAD relaxed them, and then, with every mass set to 25 u, melted the middle of the stack at 5000 K, held it at 3200 K for 4.5 ps, cooled it to 1400 K in 9 ps and then to 100 K, and relaxed it. r²SCAN at 500 eV (PAW, Γ point, dipole correction) then relaxed it for up to 12 steps, towards 0.12 eV/Å. Atoms tagged 0 stayed where the potentials put them, and those tagged 2 moved as one body. The undoped stacks' and crystalline oxides' values were calculated beforehand in the DFT code, with the same PAW files. A threshold shift is the vacuum step of a blank, which is the same stack with a layer of HfO₂, less this stack's.", "check_against_measurements": "This method missed its check: for six elements, differences between mean shifts were 0.32 V off, where 0.25 was allowed and predicting no change gives 0.44. That supports a large change's direction, and not its size. The other quantities are unchecked. No measured shift was compared for Nb. No measured shift was compared for Pa.", "limits": "There is no silicon channel, gate metal or fixed charge, and the layer was put at the interface by hand. The potentials have no explicit long-range electrostatics. PET-MAD's energies favour large dipoles more than r²SCAN's do, so it probably exaggerates differences between layers. The slab's free faces can set its gap. The melt's height is fixed by an assumed volume for each oxide, which the added thickness mostly repeats.", "note": "This is one small glass. Its step scatters from glass to glass by 0.6 to 1.2 V, depending on the layer, so only the mean of many is a prediction. A state's shares are as the DFT code divides it among the atoms, and another division would give other shares.", "zero_of_the_shifts": "The blank only adds HfO₂ to HfO₂, which should shift nothing, yet its vacuum step lies 0.26 ± 0.05 V from that of the stack with no layer, for an unknown cause. So the zero of these shifts is unsure by about that much, and those from the blank were mostly more negative than the measured ones. This layer's mean shift is negative from the blank and positive from the stack with no layer, so the calculation doesn't show which way it moves a threshold.", "threshold_shift_of_all_cells_V": {"mean": -0.155, "standard_error": 0.06, "cells": 128, "mean_from_the_stack_with_no_layer": 0.11}, "r2SCAN": {"vacuum_step_hafnia_less_silica_eV": -2.51, "slab_gap_eV": 1.048, "highest_filled_state_shares": {"O": 0.95, "Si": 0.05, "Hf": 0.0, "Pa": 0.0, "Nb": 0.0}, "lowest_empty_state_shares": {"O": 0.09, "Si": 0.0, "Hf": 0.0, "Pa": 0.9, "Nb": 0.0}, "threshold_shift_V": 1.625, "largest_force_left_eV_per_angstrom": 0.127, "dopants": {"Nb": {"effective_coordination_number": 4.92, "oxygen_bond_angstrom": 1.94, "share_of_its_oxygens_on_Si": 0.11, "share_of_its_oxygens_on_Hf": 0.33}, "Pa": {"effective_coordination_number": 5.28, "oxygen_bond_angstrom": 2.167, "share_of_its_oxygens_on_Si": 0.26, "share_of_its_oxygens_on_Hf": 0.55}}, "Si_O_Si_bridges": 43, "oxygens_on_one_Si": 10, "O_O_bonds": 0}, "structure_from_the_learned_potentials": {"cell_angstrom": [10.5, 10.5, 30.0], "elements": "O Si O O O O Si O O O Si O O Si O O Si Si Si O O Si O O O Si Si O Si O O O Si O O Si Si O O Si O Si O Si O O O O Si Si O O Si O O Si O O Si O O O O O O O Si O O O Si O O O Hf O O O O O Hf O O Hf O O Hf O O O Hf O O O Hf O O O Hf O Hf O O O O O O O O O O O Hf O O Hf Hf Hf O O Hf O O Hf Hf Hf Hf Hf Hf Hf O O O Hf Hf Hf O O O O O O Hf O O Pa O O O Nb O O O Pa Nb O O O O O Pa O O Pa O O O Pa O O Pa O", "tags": "0100100010110011011101001011001101001001100010000001001000010111011011111122122211121122122121122121112221121222221121222221212221111111211112121111111111111111111111111111", "positions_angstrom": [[7.891, 5.193, 6.607], [9.331, 2.035, 10.826], [6.822, 0.282, 8.337], [1.609, 0.13, 8.288], [2.12, 1.151, 10.401], [0.536, 1.276, 6.166], [8.693, 3.921, 7.272], [8.406, 7.182, 8.309], [4.78, 5.376, 9.917], [0.491, 7.145, 8.201], [8.691, 4.694, 10.353], [7.885, 1.812, 10.136], [2.058, 3.404, 5.658], [9.74, 7.282, 9.247], [9.45, 6.121, 10.37], [7.057, 9.297, 10.412], [4.563, 2.6, 8.546], [2.041, 6.468, 12.035], [1.794, 4.052, 13.85], [7.169, 4.495, 10.875], [5.439, 8.671, 8.041], [10.075, 8.28, 11.892], [3.94, 5.146, 5.519], [1.858, 6.798, 5.928], [2.392, 6.47, 10.46], [4.308, 0.776, 6.217], [5.937, 5.544, 11.019], [0.431, 6.907, 12.351], [6.03, 9.64, 9.191], [7.02, 7.79, 6.134], [6.046, 8.421, 12.946], [3.742, 0.786, 12.291], [7.302, 1.797, 8.603], [10.118, 8.511, 10.273], [4.41, 7.724, 5.773], [0.564, 7.515, 6.605], [7.032, 8.267, 11.657], [9.622, 7.086, 5.977], [4.414, 2.258, 5.469], [3.734, 1.012, 10.678], [0.306, 9.339, 12.9], [1.221, 1.483, 9.09], [6.127, 2.892, 8.644], [3.434, 6.524, 6.255], [4.32, 6.815, 17.857], [3.928, 3.719, 7.592], [5.436, 10.142, 5.86], [4.317, 1.161, 7.809], [8.194, 6.815, 6.728], [3.628, 3.622, 6.003], [8.135, 2.38, 7.319], [5.303, 5.541, 12.535], [0.884, 2.815, 6.587], [3.536, 6.479, 7.865], [10.222, 1.559, 9.574], [1.424, 10.497, 6.666], [8.848, 4.271, 8.832], [2.868, 0.084, 5.929], [5.616, 8.594, 6.424], [9.546, 3.619, 11.199], [0.703, 9.109, 6.347], [6.818, 6.875, 10.921], [2.204, 4.961, 12.589], [4.819, 0.009, 10.025], [10.112, 3.799, 6.498], [4.11, 2.501, 10.092], [3.794, 6.677, 9.518], [1.507, 2.741, 8.103], [7.264, 6.316, 14.593], [8.533, 8.204, 12.352], [3.349, 1.234, 13.793], [4.46, 7.964, 10.114], [1.198, 4.633, 18.175], [5.061, 1.361, 18.89], [10.18, 0.715, 23.002], [8.433, 10.099, 22.715], [0.69, 1.874, 18.28], [6.681, 9.777, 24.527], [8.432, 7.375, 22.523], [8.428, 2.126, 22.516], [9.232, 8.617, 16.788], [3.072, 10.075, 17.44], [8.024, 9.156, 15.362], [4.93, 8.63, 24.104], [3.295, 5.93, 20.9], [10.408, 3.381, 20.273], [1.429, 8.631, 24.108], [1.429, 4.853, 22.718], [1.989, 4.898, 15.241], [4.93, 10.1, 22.712], [8.429, 3.376, 24.102], [5.034, 8.953, 18.801], [8.43, 4.85, 22.715], [8.265, 2.252, 18.616], [8.148, 2.91, 20.542], [3.181, 2.084, 24.471], [3.184, 7.335, 24.48], [2.611, 7.862, 16.075], [6.68, 5.964, 23.006], [1.588, 10.209, 19.626], [8.537, 6.732, 20.024], [10.148, 7.265, 15.327], [4.928, 4.852, 22.716], [6.677, 7.336, 24.475], [6.679, 2.084, 24.469], [8.29, 10.052, 18.215], [4.401, 4.1, 18.563], [4.926, 7.377, 22.52], [5.705, 10.031, 16.738], [4.928, 2.126, 22.515], [10.176, 2.083, 24.474], [1.429, 10.101, 22.715], [3.179, 0.715, 23.0], [1.426, 7.379, 22.525], [8.579, 4.733, 19.332], [8.385, 9.946, 20.262], [8.431, 8.629, 24.106], [9.848, 3.624, 18.136], [3.178, 9.777, 24.528], [1.426, 2.128, 22.518], [4.928, 3.376, 24.101], [10.182, 9.776, 24.531], [10.177, 7.334, 24.484], [1.302, 8.409, 20.56], [10.179, 5.966, 23.009], [1.198, 1.759, 20.282], [1.428, 3.379, 24.104], [6.682, 0.713, 23.0], [3.178, 5.967, 23.008], [6.869, 0.919, 17.746], [7.422, 0.805, 13.294], [7.127, 8.41, 20.278], [2.552, 3.405, 20.313], [1.562, 0.969, 16.661], [4.56, 2.829, 20.22], [3.661, 10.306, 19.384], [6.679, 4.525, 24.529], [6.63, 6.077, 20.819], [8.781, 7.258, 18.128], [9.977, 0.799, 20.918], [3.422, 8.732, 20.708], [10.179, 4.524, 24.531], [1.447, 5.141, 20.13], [3.178, 4.525, 24.531], [1.592, 7.03, 19.299], [4.98, 7.232, 20.199], [7.446, 1.385, 15.941], [9.726, 1.327, 12.208], [2.655, 2.696, 13.798], [5.5, 6.493, 14.161], [8.116, 3.734, 14.024], [0.43, 9.644, 16.346], [10.272, 6.014, 20.953], [1.44, 8.557, 14.532], [4.256, 8.488, 16.961], [6.342, 3.523, 20.655], [2.316, 0.228, 14.634], [0.178, 3.823, 13.818], [4.711, 5.352, 15.335], [5.059, 8.117, 15.258], [3.219, 4.579, 16.975], [9.808, 8.525, 20.41], [0.018, 1.779, 15.655], [9.067, 1.807, 14.186], [3.272, 1.136, 20.865], [7.101, 0.905, 20.787], [2.77, 7.472, 13.122], [6.317, 10.16, 14.616], [2.845, 2.55, 16.665], [4.742, 1.105, 14.587], [9.246, 5.353, 14.565], [9.325, 4.504, 16.426]]}, "structure_after_r2SCAN": {"cell_angstrom": [10.5, 10.5, 30.0], "elements": "O Si O O O O Si O O O Si O O Si O O Si Si Si O O Si O O O Si Si O Si O O O Si O O Si Si O O Si O Si O Si O O O O Si Si O O Si O O Si O O Si O O O O O O O Si O O O Si O O O Hf O O O O O Hf O O Hf O O Hf O O O Hf O O O Hf O O O Hf O Hf O O O O O O O O O O O Hf O O Hf Hf Hf O O Hf O O Hf Hf Hf Hf Hf Hf Hf O O O Hf Hf Hf O O O O O O Hf O O Pa O O O Nb O O O Pa Nb O O O O O Pa O O Pa O O O Pa O O Pa O", "tags": "0100100010110011011101001011001101001001100010000001001000010111011011111122122211121122122121122121112221121222221121222221212221111111211112121111111111111111111111111111", "positions_angstrom": [[7.891, 5.193, 6.607], [9.312, 1.993, 10.816], [6.822, 0.282, 8.337], [1.609, 0.13, 8.288], [2.131, 1.143, 10.401], [0.536, 1.276, 6.166], [8.693, 3.921, 7.272], [8.406, 7.182, 8.309], [4.83, 5.383, 9.848], [0.491, 7.145, 8.201], [8.698, 4.689, 10.344], [7.874, 1.794, 10.132], [2.058, 3.404, 5.658], [9.74, 7.282, 9.247], [9.508, 6.106, 10.386], [7.172, 9.297, 10.319], [4.563, 2.6, 8.546], [2.143, 6.539, 11.957], [1.598, 4.16, 13.64], [7.165, 4.498, 10.835], [5.439, 8.671, 8.041], [10.147, 8.367, 11.835], [3.94, 5.146, 5.519], [1.858, 6.798, 5.928], [2.455, 6.593, 10.392], [4.308, 0.776, 6.217], [5.967, 5.587, 10.957], [0.556, 7.046, 12.337], [6.03, 9.64, 9.191], [7.02, 7.79, 6.134], [6.078, 8.65, 12.763], [3.76, 0.799, 12.286], [7.302, 1.797, 8.603], [10.108, 8.548, 10.228], [4.41, 7.724, 5.773], [0.564, 7.515, 6.605], [7.117, 8.307, 11.572], [9.622, 7.086, 5.977], [4.414, 2.258, 5.469], [3.745, 1.012, 10.657], [0.405, 9.46, 12.774], [1.221, 1.483, 9.09], [6.127, 2.892, 8.644], [3.434, 6.524, 6.255], [4.429, 7.263, 17.691], [3.928, 3.719, 7.592], [5.436, 10.142, 5.86], [4.317, 1.161, 7.809], [8.194, 6.815, 6.728], [3.628, 3.622, 6.003], [8.135, 2.38, 7.319], [5.281, 5.664, 12.458], [0.884, 2.815, 6.587], [3.536, 6.479, 7.865], [10.228, 1.518, 9.597], [1.424, 10.497, 6.666], [8.848, 4.271, 8.832], [2.868, 0.084, 5.929], [5.616, 8.594, 6.424], [9.52, 3.58, 11.19], [0.703, 9.109, 6.347], [6.948, 6.86, 10.956], [2.162, 4.987, 12.39], [4.849, -0.002, 10.061], [10.112, 3.799, 6.498], [4.113, 2.503, 10.095], [3.88, 6.722, 9.479], [1.507, 2.741, 8.103], [7.013, 6.74, 14.499], [8.614, 8.18, 12.343], [3.231, 1.394, 13.701], [4.629, 7.929, 10.149], [1.072, 5.11, 17.854], [5.029, 1.789, 18.569], [10.136, 1.166, 22.642], [8.389, 10.55, 22.355], [0.476, 2.33, 17.944], [6.637, 10.228, 24.167], [8.387, 7.827, 22.163], [8.384, 2.577, 22.156], [9.1, 9.05, 16.48], [3.078, 10.376, 17.14], [7.987, 9.697, 15.007], [4.886, 9.081, 23.744], [3.259, 6.369, 20.544], [10.344, 3.839, 19.97], [1.385, 9.083, 23.748], [1.385, 5.304, 22.358], [1.93, 4.988, 15.014], [4.885, 10.551, 22.353], [8.385, 3.828, 23.742], [5.059, 9.454, 18.554], [8.386, 5.302, 22.356], [8.172, 2.696, 18.3], [8.096, 3.386, 20.204], [3.137, 2.536, 24.112], [3.14, 7.787, 24.12], [2.575, 8.067, 15.958], [6.636, 6.416, 22.647], [1.546, 10.715, 19.172], [8.464, 7.181, 19.707], [10.015, 7.6, 15.1], [4.884, 5.303, 22.356], [6.632, 7.788, 24.115], [6.635, 2.536, 24.11], [8.253, 10.496, 17.878], [4.44, 4.456, 18.182], [4.882, 7.828, 22.16], [5.739, 10.348, 16.438], [4.884, 2.577, 22.156], [10.132, 2.534, 24.115], [1.385, 10.552, 22.355], [3.135, 1.166, 22.641], [1.382, 7.83, 22.166], [8.502, 5.177, 19.0], [8.341, 10.388, 19.932], [8.387, 9.08, 23.746], [9.745, 4.1, 17.782], [3.134, 10.229, 24.168], [1.382, 2.579, 22.158], [4.884, 3.828, 23.742], [10.137, 10.227, 24.171], [10.133, 7.785, 24.124], [1.255, 8.919, 20.205], [10.135, 6.418, 22.65], [1.123, 2.238, 19.912], [1.384, 3.83, 23.744], [6.638, 1.165, 22.64], [3.134, 6.418, 22.648], [6.819, 1.362, 17.424], [7.214, 1.315, 13.099], [7.089, 8.854, 19.961], [2.497, 3.863, 19.864], [1.36, 1.217, 16.475], [4.522, 3.266, 19.887], [3.639, 10.768, 19.067], [6.635, 4.976, 24.17], [6.577, 6.527, 20.483], [8.621, 7.682, 17.802], [9.948, 1.227, 20.57], [3.358, 9.218, 20.387], [10.135, 4.975, 24.172], [1.374, 5.611, 19.8], [3.134, 4.976, 24.172], [1.55, 7.512, 18.995], [4.929, 7.696, 19.857], [7.353, 1.872, 15.641], [9.632, 1.344, 12.254], [2.333, 2.729, 13.578], [5.235, 6.862, 13.912], [7.926, 4.319, 13.634], [0.411, 9.846, 16.217], [10.203, 6.46, 20.603], [1.475, 8.704, 14.42], [4.283, 8.902, 16.726], [6.285, 3.97, 20.347], [2.281, 0.322, 14.531], [-0.024, 4.144, 13.64], [4.515, 5.789, 15.191], [4.838, 8.616, 14.907], [3.122, 4.81, 16.711], [9.764, 8.966, 20.055], [-0.095, 1.887, 15.296], [8.874, 2.377, 13.972], [3.207, 1.604, 20.525], [7.047, 1.336, 20.458], [2.96, 7.436, 13.088], [6.182, 10.526, 14.259], [2.712, 2.772, 16.509], [4.61, 1.499, 14.525], [8.989, 5.884, 14.255], [9.173, 4.748, 16.003]]}, "run_times": ["melt and quench of 2 cells with the learned potential PET-MAD, 64 runs (172 atoms): 2,257 to 5,533 s each on 4 vCPUs (AMD EPYC, Intel Xeon).", "r²SCAN relaxation, 128 runs (172 atoms): 308 to 2,374 s each on 16 vCPUs (AMD EPYC, Intel Xeon).", "HSE06 single point, 4 runs (172 atoms): 555 to 691 s each on 16 vCPUs (AMD EPYC)."]}